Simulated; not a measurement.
{"formula": "Zn3O(SO4)2", "space_group": "P2_1/m", "property": "Raman spectrum", "method": {"name": "harmonic modes at Γ, from force constants, Born charges and Raman tensors by perturbation theory in r²SCAN, with Placzek's formula for a powder's areas at 532 nm and 300 K, off resonance", "program": "The DFT code, with our own scripts for the modes, their symmetries and their areas", "known_error": "In our tests on 40 insulators, half of 110 measured Raman lines were met within 1.4%, and nine in ten within 7%; the line of largest area was the one that is measured strongest in 8 of 10 crystals (whose spectra we took from memory), and no efficiency was set against a measured one."}, "notes": ["Strongest means of largest area. Widths aren't calculated, and a narrow line may stand taller.", "A mode whose frequency is imaginary or zero has no Raman strength.", "Only a few kinds of bond are examined in naming a mode's motion, so it may also stretch others.", "A negative frequency is an imaginary one.", "Wavevectors q are in the reciprocal axes of the conventional cell.", "The remaining notes are on the crystal's structure and ground state.", "The gap in r²SCAN is typically 20 to 30% too narrow, by our tests."], "caution": "Some of these results are doubtful; see the notes after them.", "structure": {"cell": {"a": 7.397, "b": 6.651, "c": 7.934, "beta": 117.83}, "sites": [["Zn", "2a", 0, 0, 0], ["Zn", "2e", 0.1662, 0.25, 0.7778], ["Zn", "2e", 0.3743, 0.25, 0.2572], ["S", "2e", 0.5556, 0.25, 0.7143], ["S", "2e", 0.8489, 0.25, 0.3], ["O", "2e", 0.1301, 0.25, 0.008], ["O", "2e", 0.3983, 0.25, 0.5135], ["O", "2e", 0.4529, 0.25, 0.8351], ["O", "2e", 0.6333, 0.25, 0.2556], ["O", "2e", 0.9775, 0.25, 0.506], ["O", "4f", 0.1085, 0.5698, 0.7869], ["O", "4f", 0.3108, 0.5703, 0.2422]], "relaxed_in": "r²SCAN", "starting_structure": "a measured one from the Crystallography Open Database"}, "values": {"lines_allowed_by_symmetry": 39, "strongest_line_cm-1": 1027, "strongest_line_percent_of_area": 39, "strongest_line_efficiency_1e-9_per_cm_per_sr": 94, "total_efficiency_1e-9_per_cm_per_sr": 240, "lines": [{"frequency_cm-1": -21, "symmetry": "Bg", "area_percent_of_strongest": null, "kinetic_energy_and_motion": "O 99%; turns SO₄ groups"}, {"frequency_cm-1": 24, "symmetry": "Ag", "area_percent_of_strongest": null, "kinetic_energy_and_motion": "O 87%; turns SO₄ groups"}, {"frequency_cm-1": 73, "symmetry": "Bg", "area_percent_of_strongest": 2, "kinetic_energy_and_motion": "O 85%; turns SO₄ groups"}, {"frequency_cm-1": 92, "symmetry": "Ag", "area_percent_of_strongest": 9, "kinetic_energy_and_motion": "Zn 45%, O 41%"}, {"frequency_cm-1": 93, "symmetry": "Bg", "area_percent_of_strongest": 1, "kinetic_energy_and_motion": "Zn 84%"}, {"frequency_cm-1": 98, "symmetry": "Bg", "area_percent_of_strongest": 4, "kinetic_energy_and_motion": "Zn 70%, O 24%"}, {"frequency_cm-1": 112, "symmetry": "Ag", "area_percent_of_strongest": 2, "kinetic_energy_and_motion": "Zn 46%, O 37%, S 18%"}, {"frequency_cm-1": 118, "symmetry": "Bg", "area_percent_of_strongest": "<1", "kinetic_energy_and_motion": "O 76%, Zn 15%"}, {"frequency_cm-1": 129, "symmetry": "Ag", "area_percent_of_strongest": 5, "kinetic_energy_and_motion": "Zn 54%, O 37%"}, {"frequency_cm-1": 129, "symmetry": "Bg", "area_percent_of_strongest": "<1", "kinetic_energy_and_motion": "O 85%"}, {"frequency_cm-1": 162, "symmetry": "Ag", "area_percent_of_strongest": 8, "kinetic_energy_and_motion": "O 71%, S 20%; shifts SO₄ groups"}, {"frequency_cm-1": 199, "symmetry": "Ag", "area_percent_of_strongest": 3, "kinetic_energy_and_motion": "O 41%, Zn 38%, S 21%; shifts SO₄ groups"}, {"frequency_cm-1": 211, "symmetry": "Ag", "area_percent_of_strongest": 2, "kinetic_energy_and_motion": "Zn 52%, O 36%"}, {"frequency_cm-1": 224, "symmetry": "Bg", "area_percent_of_strongest": "<1", "kinetic_energy_and_motion": "O 81%; stretches Zn–O"}, {"frequency_cm-1": 234, "symmetry": "Bg", "area_percent_of_strongest": 1, "kinetic_energy_and_motion": "O 79%; stretches Zn–O"}, {"frequency_cm-1": 239, "symmetry": "Ag", "area_percent_of_strongest": 1, "kinetic_energy_and_motion": "O 46%, Zn 42%"}, {"frequency_cm-1": 249, "symmetry": "Ag", "area_percent_of_strongest": 1, "kinetic_energy_and_motion": "Zn 55%, O 36%"}, {"frequency_cm-1": 306, "symmetry": "Ag", "area_percent_of_strongest": 12, "kinetic_energy_and_motion": "O 63%, Zn 30%"}, {"frequency_cm-1": 403, "symmetry": "Bg", "area_percent_of_strongest": 3, "kinetic_energy_and_motion": "O 99%; bends SO₄ groups"}, {"frequency_cm-1": 423, "symmetry": "Bg", "area_percent_of_strongest": 2, "kinetic_energy_and_motion": "O 99%; bends SO₄ groups"}, {"frequency_cm-1": 436, "symmetry": "Ag", "area_percent_of_strongest": 4, "kinetic_energy_and_motion": "O 97%; bends SO₄ groups"}, {"frequency_cm-1": 470, "symmetry": "Ag", "area_percent_of_strongest": 2, "kinetic_energy_and_motion": "O 93%; stretches Zn–O"}, {"frequency_cm-1": 503, "symmetry": "Ag", "area_percent_of_strongest": 1, "kinetic_energy_and_motion": "O 94%; stretches Zn–O"}, {"frequency_cm-1": 518, "symmetry": "Ag", "area_percent_of_strongest": 2, "kinetic_energy_and_motion": "O 96%; stretches Zn–O"}, {"frequency_cm-1": 567, "symmetry": "Bg", "area_percent_of_strongest": 2, "kinetic_energy_and_motion": "O 98%; stretches Zn–O"}, {"frequency_cm-1": 587, "symmetry": "Bg", "area_percent_of_strongest": 4, "kinetic_energy_and_motion": "O 74%, S 25%; bends SO₄ groups"}, {"frequency_cm-1": 604, "symmetry": "Ag", "area_percent_of_strongest": 1, "kinetic_energy_and_motion": "O 69%, S 30%; bends SO₄ groups"}, {"frequency_cm-1": 610, "symmetry": "Bg", "area_percent_of_strongest": 2, "kinetic_energy_and_motion": "O 77%, S 23%; bends SO₄ groups"}, {"frequency_cm-1": 621, "symmetry": "Ag", "area_percent_of_strongest": 4, "kinetic_energy_and_motion": "O 71%, S 26%; bends SO₄ groups"}, {"frequency_cm-1": 631, "symmetry": "Ag", "area_percent_of_strongest": 2, "kinetic_energy_and_motion": "O 75%, S 24%; bends SO₄ groups"}, {"frequency_cm-1": 655, "symmetry": "Ag", "area_percent_of_strongest": 5, "kinetic_energy_and_motion": "O 78%, S 21%; bends SO₄ groups"}, {"frequency_cm-1": 1011, "symmetry": "Ag", "area_percent_of_strongest": 12, "kinetic_energy_and_motion": "O 94%; stretches S–O"}, {"frequency_cm-1": 1027, "symmetry": "Ag", "area_percent_of_strongest": 100, "kinetic_energy_and_motion": "O 91%; stretches S–O"}, {"frequency_cm-1": 1046, "symmetry": "Bg", "area_percent_of_strongest": 5, "kinetic_energy_and_motion": "O 56%, S 44%; stretches S–O antisymmetrically"}, {"frequency_cm-1": 1097, "symmetry": "Bg", "area_percent_of_strongest": 7, "kinetic_energy_and_motion": "O 56%, S 43%; stretches S–O antisymmetrically"}, {"frequency_cm-1": 1118, "symmetry": "Ag", "area_percent_of_strongest": 7, "kinetic_energy_and_motion": "O 61%, S 39%; stretches S–O antisymmetrically"}, {"frequency_cm-1": 1155, "symmetry": "Ag", "area_percent_of_strongest": 11, "kinetic_energy_and_motion": "O 62%, S 38%; stretches S–O antisymmetrically"}, {"frequency_cm-1": 1173, "symmetry": "Ag", "area_percent_of_strongest": 17, "kinetic_energy_and_motion": "O 63%, S 37%; stretches S–O antisymmetrically"}, {"frequency_cm-1": 1214, "symmetry": "Ag", "area_percent_of_strongest": 10, "kinetic_energy_and_motion": "O 61%, S 39%; stretches S–O antisymmetrically"}], "optical_modes_by_where_symmetry_allows_them": {"Raman": "24Ag + 15Bg", "infrared": "17Au + 25Bu"}, "mean_electronic_permittivity": 2.81}, "ground_state": {"method": "r²SCAN", "program": "dft", "energy_above_hull_meV_per_atom": 6, "magnetic_order": "none"}, "notes_on_the_results": {"notes": ["Its lines under 50 cm⁻¹ aren't counted among the strongest, in the shares or in the efficiencies. They lie close to the laser's own line, and their areas go nearly as the inverse square of an unsure frequency. As calculated, and in percent of the strongest line above 50 cm⁻¹, the area is 3 at 24 cm⁻¹.", "In the vibration at 1027 cm⁻¹, with the largest move of an atom taken as 0.1 Å, the first-order changes of length include +0.02 to +0.12 Å for S–O (1.46 to 1.49 Å long, and changing most at 1.49) and −0.08 to +0.01 Å for Zn–O (1.91 to 2.25 Å long, and changing most at 2.23).", "For the three strongest lines above 50 cm⁻¹, the sites with at least 15% of the kinetic energy are: O6 (57%) in the Ag line at 1027 cm⁻¹; S2 (19%), O4 (19%), O5 (19%), S1 (17%) and O2 (16%) in the Ag line at 1173 cm⁻¹; O7 (52%) and O6 (15%) in the Ag line at 1011 cm⁻¹. An element's sites are numbered in the structure's order.", "The lowest frequency is too near zero to tell whether the crystal would distort, since for such a vibration a real one under 32 cm⁻¹ can't be told from an imaginary one.", "Its harmonic spectrum, by frozen waves, has a mode of 39i cm⁻¹ at q = (1/2, 0, 0), so the crystal may distort at 0 K, and all of this is for the undistorted structure."]}, "run_times": {"this_property": ["r²SCAN DFPT Γ-point phonons, permittivity and Born charges with their ground state (28 atoms, 36 k-points, further k-points of its own for the field's response): 91 s on 16 vCPUs (AMD EPYC).", "r²SCAN DFPT Raman tensors and χ⁽²⁾ with their ground state (28 atoms, 18 k-points, 48-point k-mesh for the density and further k-points of its own for the field's response): 76 s on 16 vCPUs (AMD EPYC).", "Together these used 45 vCPU-minutes."]}}